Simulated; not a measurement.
{"material": "amorphous Si₆₈Ca₃₂ oxynitride with 54% N", "nominal_atomic_percent": {"Ca": 13.78, "N": 30.75, "O": 26.2, "Si": 29.27}, "how_its_cells_were_made": "The learned potential PET-MAD-S 1.6 cooled 6 melts of about 98 atoms (starting temperature 3600 to 4200 K) at 80 to 93 K/ps, with its pressure corrected to DFT's, to 45% of their starting temperature, and then to 300 K in a few ps. VASP, in r²SCAN+rVV10 without spin, then relaxed each glass's atoms and volume at 0 K. Springs kept the hot anions from pairing. So fast a quench leaves more disorder than a real glass has, and the composition may really crystallise or unmix.", "cell": "Number 2 of 6. One cell's values scatter about the glass's.", "atoms_in_the_cell": {"Ca": 14, "N": 30, "O": 25, "Si": 28}, "structure": {"method": "A learned potential's quench, last relaxed in r²SCAN+rVV10 by our DFT code.", "cubic_cell_side_angstrom": 10.842, "positions_angstrom": {"Ca": [[6.83, 4.68, 10.22], [1.3, 10.46, 2.23], [7.66, 9.1, 5.49], [4.3, 5.42, 3.86], [8.18, 1.39, 2.86], [3.17, 10.79, 9.99], [0.68, 3.05, 2.05], [10.65, 8.9, 7.72], [8.26, 6.44, 8.1], [4.68, 9.8, 3.15], [2.33, 9.96, 5.72], [5.49, 2.17, 8.57], [10.65, 7.06, 0.59], [7.97, 6.17, 4.34]], "N": [[7.37, 9.18, 9.64], [4.57, 4.27, 10.14], [9.74, 7.33, 2.96], [5.74, 6.71, 5.72], [3.02, 2.79, 8.46], [6.33, 5.63, 2.65], [7.15, 8.29, 3.13], [9.2, 2.03, 7.31], [1.97, 3.48, 4.01], [9.5, 0.14, 9.61], [3.43, 8.16, 6.61], [10.8, 5.38, 4.76], [7.4, 3.32, 1.31], [1.11, 6.71, 7.13], [7.57, 0.15, 7.65], [1.8, 6.29, 3.24], [7.39, 0.54, 0.61], [0.23, 2.5, 9.27], [2.36, 2.89, 0.41], [3.94, 5.71, 7.74], [9.74, 1.89, 0.88], [0.88, 2.67, 6.59], [8.75, 8.84, 0.84], [7.73, 2.46, 9.55], [10.24, 4.85, 7.65], [8.5, 0.5, 4.96], [9.22, 7.25, 6.26], [4.64, 3.42, 2.17], [0.36, 1.18, 4.02], [1.78, 4.91, 9.34]], "O": [[6.18, 8.6, 7.44], [2.67, 1.37, 5.75], [5.15, 4.19, 5.82], [8.13, 6.51, 10.32], [5.14, 10.76, 8.77], [6.88, 3.4, 3.92], [4.33, 7.46, 2.63], [3.15, 0.91, 2.72], [6.13, 7.56, 0.69], [6.56, 5.01, 7.9], [5.72, 1.0, 2.49], [2.76, 5.58, 5.52], [2.54, 9.04, 3.61], [4.77, 2.02, 4.54], [4.87, 1.74, 0.06], [5.36, 9.47, 5.22], [10.63, 7.03, 9.27], [1.8, 8.18, 1.3], [10.65, 5.1, 1.92], [6.71, 2.2, 6.3], [4.79, 10.08, 0.8], [2.0, 0.26, 7.96], [1.05, 0.29, 0.08], [9.59, 10.0, 3.15], [10.77, 9.89, 5.72]], "Si": [[5.06, 8.22, 6.2], [8.35, 10.19, 10.67], [4.02, 3.19, 0.49], [10.11, 0.01, 4.6], [2.79, 6.65, 6.79], [4.35, 1.9, 2.98], [10.84, 6.13, 3.15], [1.38, 2.2, 4.97], [5.69, 0.54, 0.87], [7.52, 7.9, 10.78], [6.43, 9.9, 8.39], [10.49, 3.09, 7.66], [8.14, 2.2, 0.32], [6.35, 3.99, 2.37], [5.9, 2.95, 5.15], [2.56, 7.72, 2.64], [0.58, 5.82, 8.54], [1.64, 5.02, 4.48], [5.43, 5.49, 6.86], [2.16, 1.75, 7.33], [6.03, 7.24, 2.29], [8.05, 1.22, 6.37], [1.73, 3.19, 9.74], [8.52, 1.25, 8.67], [10.47, 6.13, 6.27], [8.78, 8.62, 2.58], [10.65, 1.19, 10.45], [3.47, 4.58, 8.89]]}}, "density": {"method": "The volume that VASP's r²SCAN+rVV10 gave after the learned potential's quench.", "known_error": "It was 4% from the measured density (root mean square) in 45 oxide glasses and dense films.", "g_per_cm3": 2.82}, "thermal_conductivity": {"method": "Calculated by the harmonic theory of Allen and Feldman, in r²SCAN+rVV10 without spin, by our plane-wave PAW DFT code. That relaxed the cell's atoms again at its volume, to 0.003 eV/Å, and found its force constants by perturbation theory, at 500 eV and Γ. They were interpolated to 4×4×4 wavevectors, with the long-ranged forces of the Born charges. A mode's diffusivity sums its couplings to the others by the heat flux, and we gave that sum's delta function a Gaussian's standard deviation of 1.5 meV, which is four spacings of the lower half of the modes. The modes have Bose–Einstein statistics, and the structure is frozen at every temperature. Anharmonicity, the long free paths of sound waves, any electrons' heat and a film's interfaces are left out.", "known_error": "It usually reads low, and it failed its check on films. For about 55 bulk oxide glasses at room temperature, it gave a median 0.8 of the measured value, and 0.65 to 1.1 for eight in ten. About a quarter of those were measured as diffusivities, which we multiplied by our own heat capacities. For 19 oxide and nitride films the median was 0.8 too, but that range was 0.5 to 1.6, and it predicted the changes between one laboratory's films no better than assuming none. In–Zn and In–Ga–Zn oxides read 0.45 to 0.75, and no oxide of Hf or Zr could be checked. Other temperatures are nearly unchecked, and the cold values can be much lower still, as Si₃N₄'s was at 100 K.", "cautions": ["Some of these results are doubtful; see the notes after them."], "at_300_k_w_per_m_k": 0.964, "along_x_y_and_z_at_300_k_w_per_m_k": [0.983, 0.91, 0.999], "by_temperature_w_per_m_k": {"100 K": 0.458, "150 K": 0.656, "200 K": 0.794, "250 K": 0.892, "300 K": 0.964, "400 K": 1.06, "500 K": 1.12, "600 K": 1.15}, "notes_on_the_results": {"cautions": ["In this cell, some interpolated modes away from Γ are imaginary, and are left out.", "In this cell, halving or doubling the Gaussian changes the value at 100 K by 15%."]}}, "dielectric_response": {"method": "Perturbation theory in r²SCAN+rVV10 by our DFT code, on a shifted 2×2×2 mesh, with the ions' part from the harmonic modes at Γ. One soft mode can dominate that part in a cell.", "known_error": "These weren't themselves checked against measurements. In 356 oxide cells both constants were a median 2% above those of a method in VASP, whose static constant erred by about 25% against measured oxides. That one was 1.6 to 1.8 times too high for five of nine films with much La or Zr, and only 0.4 to 0.6 of the four highest measured constants, those of Nb₂O₅, SrTa₂O₆, LaLuO₃ and a bismuth borate.", "electronic_dielectric_constant": 3.32, "static_dielectric_constant": 9.76, "mean_born_charges_e": {"Ca": 2.39, "N": -2.34, "O": -1.94, "Si": 3.04}}, "run_times": ["r²SCAN+rVV10 relaxation, perturbation theory with a field and Allen–Feldman sums in our DFT code (97 atoms): 424 s on 16 vCPUs (AMD EPYC)."]}